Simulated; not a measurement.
{"formula": "K3GeSe3", "space_group": "C2/m", "property": "phonon spectrum", "method": {"name": "harmonic phonons by finite displacements in r²SCAN+rVV10", "program": "The DFT code for the forces and phonopy 4.13 for the interpolation, with our own scripts for the force constants and sums", "known_error": "In our tests of r²SCAN on insulators without moments, the highest optical frequency at Γ, without any longitudinal shift, was typically 1.3% from the measured one (91 crystals) and the entropy at 298 K 1.2% (62), with nine in ten within about 6 and 4%, but one soft polar mode was 30% too low."}, "notes": ["The force constants are from frozen waves at 6 distinct wavevectors, on a superlattice that is at least 15 Å across.", "The LO–TO splitting is from Born charges and ε∞ found by perturbation theory with r²SCAN.", "The sums over the modes are given whether or not the crystal survives to each temperature, and leave out anharmonicity and thermal expansion.", "An instability between the calculated wavevectors could be missed, as could a weak one to a uniform strain.", "The Debye temperature is that of a Debye spectrum with the same mean frequency, and can lie far from the usual one, which rests on the sound waves.", "The dispersion's lines are in the reciprocal axes of the conventional cell, and run from Γ up to the wave that doubles the primitive cell. A point with * is interpolated, which is least sure for the lowest branches, and can make a real mode imaginary. At ζ = 0 the longitudinal modes have their shift for that direction.", "Wavevectors q are in the reciprocal axes of the conventional cell. After ≡ comes the shortest equivalent one.", "The remaining notes are on the crystal's structure and ground state.", "The gap in r²SCAN+rVV10 is typically 20 to 30% too narrow, by our tests."], "caution": "Some of these results are doubtful; see the notes after them.", "values": {"has_imaginary_modes": null, "highest_frequency_cm-1": 299, "optical_frequencies_at_gamma_cm-1": [50, 54, 56, 67, 70, 70, 78, 80, 82, 87, 89, 93, 94, 97, 99, 101, 102, 105, 109, 113, 115, 117, 120, 122, 128, 130, 135, 136, 150, 150, 156, 159, 188, 216, 271, 274, 276, 281, 299], "frequencies_at_zone_boundary_cm-1": {"q = (1, 0, 1/2) ≡ (0, 1, 1/2)": [4, 44, 45, 52, 54, 59, 64, 70, 72, 75, 78, 78, 83, 83, 86, 90, 93, 99, 99, 107, 109, 114, 114, 115, 118, 122, 125, 126, 132, 135, 145, 149, 151, 152, 165, 190, 215, 275, 279, 281, 290, 299], "q = (1, 0, 0) ≡ (0, 1, 0)": [26, 39, 40, 45, 47, 60, 64, 70, 72, 77, 78, 79, 86, 86, 95, 95, 95, 96, 100, 103, 105, 109, 116, 120, 124, 125, 127, 129, 132, 134, 137, 144, 152, 156, 156, 190, 215, 272, 277, 278, 295, 299], "q = (1/2, 1/2, 1/2)": [31, 39, 41, 52, 53, 62, 64, 70, 72, 72, 75, 80, 81, 88, 91, 92, 95, 99, 99, 103, 105, 106, 110, 116, 121, 124, 126, 130, 132, 139, 140, 149, 154, 156, 159, 188, 220, 268, 276, 284, 288, 299], "q = (1/2, 1/2, 0)": [31, 38, 50, 52, 55, 58, 59, 65, 68, 72, 78, 85, 85, 89, 89, 91, 96, 98, 102, 102, 104, 107, 110, 116, 116, 120, 126, 131, 131, 136, 140, 151, 153, 162, 163, 188, 219, 269, 278, 279, 289, 299], "q = (0, 0, 1/2)": [40, 43, 44, 47, 51, 58, 60, 63, 65, 65, 74, 78, 88, 89, 90, 97, 99, 99, 101, 106, 107, 109, 113, 114, 121, 125, 127, 128, 134, 135, 136, 140, 160, 162, 164, 187, 226, 272, 275, 276, 281, 299]}, "dispersion_cm-1": {"(ζ, 0, 0)": {"ζ = 0": [0, 0, 0, 50, 54, 57, 67, 70, 70, 78, 80, 82, 87, 89, 93, 94, 97, 99, 101, 104, 105, 109, 113, 115, 120, 122, 122, 129, 130, 135, 136, 150, 153, 156, 177, 188, 222, 274, 276, 279, 281, 299], "ζ = 1/2*": [26, 37, 47, 49, 56, 59, 62, 66, 71, 74, 79, 83, 83, 88, 89, 93, 95, 99, 101, 103, 103, 108, 110, 117, 119, 120, 126, 128, 132, 136, 140, 147, 158, 162, 163, 188, 219, 273, 273, 280, 288, 299], "ζ = 1": [26, 39, 40, 45, 47, 60, 64, 70, 72, 77, 78, 79, 86, 86, 95, 95, 95, 96, 100, 103, 105, 109, 116, 120, 124, 125, 127, 129, 132, 134, 137, 144, 152, 156, 156, 190, 215, 272, 277, 278, 295, 299]}, "(0, ζ, 0)": {"ζ = 0": [0, 0, 0, 50, 54, 56, 68, 70, 70, 78, 80, 82, 87, 89, 93, 97, 99, 101, 102, 104, 105, 109, 113, 115, 117, 120, 122, 128, 135, 136, 140, 150, 156, 159, 159, 188, 216, 271, 274, 276, 298, 299], "ζ = 1/2*": [18, 27, 34, 47, 53, 60, 64, 66, 72, 75, 77, 82, 83, 89, 91, 95, 97, 100, 101, 105, 106, 107, 115, 115, 121, 121, 128, 129, 133, 135, 138, 150, 155, 156, 158, 189, 216, 270, 276, 277, 296, 299], "ζ = 1": [26, 39, 40, 45, 47, 60, 64, 70, 72, 77, 78, 79, 86, 86, 95, 95, 95, 96, 100, 103, 105, 109, 116, 120, 124, 125, 127, 129, 132, 134, 137, 144, 152, 156, 156, 190, 215, 272, 277, 278, 295, 299]}, "(0, 0, ζ)": {"ζ = 0": [0, 0, 0, 50, 54, 60, 67, 70, 70, 78, 80, 82, 87, 89, 93, 94, 97, 99, 101, 102, 105, 109, 115, 116, 120, 122, 124, 130, 135, 135, 136, 150, 153, 156, 168, 188, 225, 274, 275, 276, 281, 299], "ζ = 1/4*": [24, 25, 38, 46, 57, 58, 64, 64, 65, 74, 76, 82, 82, 91, 93, 94, 98, 99, 102, 106, 106, 111, 112, 114, 119, 124, 124, 131, 133, 135, 136, 144, 156, 159, 167, 187, 226, 273, 275, 275, 281, 299], "ζ = 1/2": [40, 43, 44, 47, 51, 58, 60, 63, 65, 65, 74, 78, 88, 89, 90, 97, 99, 99, 101, 106, 107, 109, 113, 114, 121, 125, 127, 128, 134, 135, 136, 140, 160, 162, 164, 187, 226, 272, 275, 276, 281, 299]}}, "density_of_states": {"bin_width_cm-1": 20, "percent_of_modes": [1, 4, 10, 13, 16, 15, 14, 9, 2, 2, 2, 1, 0, 6, 6]}, "mean_frequency_cm-1": 125, "mean_frequency_by_element_cm-1": {"K": 106, "Ge": 204, "Se": 117}, "debye_temperature_of_the_mean_frequency_K": 239, "widest_gap_cm-1": 38, "branch_groups": [{"branches": 35, "range_cm-1": [0, 178], "kinetic_energy_percent": {"K": 51, "Se": 42}}, {"branches": 1, "range_cm-1": [187, 190], "kinetic_energy_percent": {"Se": 79, "Ge": 16}}, {"branches": 1, "range_cm-1": [215, 229], "kinetic_energy_percent": {"Se": 74, "Ge": 25}}, {"branches": 5, "range_cm-1": [267, 299], "kinetic_energy_percent": {"Ge": 65, "Se": 34}}], "zero_point_energy_meV_per_atom": 23.2, "vibrational_free_energy_meV_per_atom": {"50 K": 22, "100 K": 15, "200 K": -11, "298 K": -49, "600 K": -210, "1000 K": -483}, "vibrational_entropy_J_per_K_mol_atoms": {"50 K": 7.0, "100 K": 17.7, "200 K": 32.5, "298 K": 41.9, "600 K": 59.0, "1000 K": 71.6}, "isochoric_heat_capacity_J_per_K_mol_atoms": {"50 K": 11.6, "100 K": 18.9, "200 K": 23.0, "298 K": 24.0, "600 K": 24.7, "1000 K": 24.9}, "isochoric_specific_heat_at_298_K_J_per_g_K": 0.394, "mean_on_site_force_constant_N_per_m": {"K": 29, "Ge": 216, "Se": 87}, "rms_displacement_along_one_axis_at_298_K_Å": null, "rms_displacement_along_one_axis_at_0_K_Å": null, "rms_displacement_by_axis_at_298_K_Å": null}, "structure": {"cell": {"a": 9.008, "b": 12.758, "c": 8.384, "beta": 116.49}, "sites": [["K", "4e", 0.25, 0.25, 0], ["K", "4h", 0, 0.1617, 0.5], ["K", "4i", 0.2887, 0, 0.3189], ["Ge", "4i", 0.3835, 0, 0.8483], ["Se", "4i", 0.1286, 0, 0.8673], ["Se", "8j", 0.0986, 0.3484, 0.3032]], "relaxed_in": "r²SCAN+rVV10", "starting_structure": "a calculated one from the Materials Project"}, "ground_state": {"method": "r²SCAN+rVV10", "program": "dft", "energy_above_hull_meV_per_atom": 0, "magnetic_order": "none"}, "notes_on_the_results": {"notes": ["The mode of 4 cm⁻¹ at q = (1, 0, 1/2) ≡ (0, 1, 1/2) is within the calculation's noise of zero, and so might be imaginary.", "The optical frequencies at Γ are without the shift of the longitudinal modes, which takes none above the highest.", "The zone's boundary is listed only where a wave doubles the cell. The softest mode there has 50% of its kinetic energy on Se and 49% on K. K moves furthest.", "A mode at Γ or on the zone's boundary is too soft, beside the calculation's noise, to be sure of its frequency or that it's real, so the displacements are unsettled and may be far off, and the sums at 50 to 200 K are less sure than the rest.", "The remaining notes are on the crystal's structure and ground state.", "Learned potentials relaxed some other structures of this formula and put them higher, and DFT didn't calculate them, so one may still be lower."]}, "run_times": {"this_property": ["r²SCAN+rVV10 single point, 112 runs: from 10 s (14 atoms, 4×4×4 k-mesh) to 46 s (28 atoms, 32 k-points) on 16 vCPUs, summing to 50 min.", "r²SCAN DFPT permittivity and Born charges with their ground state (14 atoms, 36 k-points, further k-points of its own for the field's response): 30 s on 16 vCPUs (AMD EPYC).", "phonopy, phonon spectrum and thermal properties from given force constants (14 atoms): 3 s on 4 vCPUs (AMD EPYC).", "phonopy, phonon density of states from given force constants (14 atoms): 2 s on 4 vCPUs (AMD EPYC).", "phonopy, phonon dispersion from given force constants (14 atoms): 2 s on 4 vCPUs (AMD EPYC).", "Together these used 13 vCPU-hours."]}}